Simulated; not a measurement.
{"material": "amorphous SiO₂/largely crystalline HfO₂ with an oxide layer of 50% Gd and 50% Zr", "family": "dipole layers between amorphous silica and largely crystalline hafnia", "design": {"dopant": "Gd", "codopant": "Zr", "share": 50}, "added_cations_1e14_per_cm2": {"Gd": 3.63, "Zr": 3.63}, "method": "Learned potentials made this structure. NEP89 quenched the two films, and PET-MAD relaxed them, and then, with every mass set to 25 u, melted the middle of the stack at 5000 K, held it at 3200 K for 4.5 ps, cooled it to 1400 K in 9 ps and then to 100 K, and relaxed it. r²SCAN in VASP at 420 eV (PAW, Γ point, dipole correction) then relaxed it for up to 12 steps, towards 0.12 eV/Å. Atoms tagged 0 stayed where the potentials put them, and those tagged 2 moved as one body. A threshold shift is the vacuum step of a blank, which is the same stack with a layer of HfO₂, less this stack's. The learned potential is poor for open 4f shells, so it melted Y in place of Gd, and only the DFT relaxation tells the two apart. There Gd is trivalent, with its 4f electrons held in the core, so their levels are left out of the gap. Our DFT code has no PAW file of Eu, Gd or Yb with 4f in the core, so VASP calculated these cells. The undoped ones are our DFT code's.", "check_against_measurements": "This method missed its check: for six elements, differences between mean shifts were 0.32 V off, where 0.25 was allowed and predicting no change gives 0.44. That supports a large change's direction, and not its size. The other quantities are unchecked. Measured with Gd alone, in other stacks: about −0.35 V from a cap of unknown dose, though +0.11 V without the gate's silicon overlayer (Caraveo-Frescas et al., Applied Physics Letters, 2012). No measured shift was compared for Zr.", "limits": "There is no silicon channel, gate metal or fixed charge, and the layer was put at the interface by hand. The potentials have no explicit long-range electrostatics. PET-MAD's energies favour large dipoles more than r²SCAN's do, so it probably exaggerates differences between layers. The slab's free faces can set its gap. The melt's height is fixed by an assumed volume for each oxide, which the added thickness mostly repeats.", "note": "This is one small glass. Its step scatters from glass to glass by 0.6 to 1.2 V, depending on the layer, so only the mean of many is a prediction. A state's shares are of its weight inside VASP's PAW spheres, and another division would give other shares.", "zero_of_the_shifts": "The blank only adds HfO₂ to HfO₂, which should shift nothing, yet its vacuum step lies 0.26 ± 0.05 V from that of the stack with no layer, for an unknown cause. So the zero of these shifts is unsure by about that much, and those from the blank were mostly more negative than the measured ones. This layer's mean shift is negative from the blank and positive from the stack with no layer, so the calculation doesn't show which way it moves a threshold.", "threshold_shift_of_all_cells_V": {"mean": -0.202, "standard_error": 0.063, "cells": 128, "mean_from_the_stack_with_no_layer": 0.063}, "r2SCAN": {"vacuum_step_hafnia_less_silica_eV": -2.184, "slab_gap_eV": 3.703, "highest_filled_state_shares": {"O": 0.95, "Si": 0.01, "Hf": 0.0, "Gd": 0.04, "Zr": 0.0}, "lowest_empty_state_shares": {"O": 0.14, "Si": 0.0, "Hf": 0.86, "Gd": 0.0, "Zr": 0.0}, "threshold_shift_V": 0.918, "largest_force_left_eV_per_angstrom": 0.088, "dopants": {"Gd": {"effective_coordination_number": 6.0, "oxygen_bond_angstrom": 2.328, "share_of_its_oxygens_on_Si": 0.35, "share_of_its_oxygens_on_Hf": 0.65}, "Zr": {"effective_coordination_number": 4.9, "oxygen_bond_angstrom": 2.054, "share_of_its_oxygens_on_Si": 0.43, "share_of_its_oxygens_on_Hf": 0.52}}, "Si_O_Si_bridges": 41, "oxygens_on_one_Si": 14, "O_O_bonds": 0}, "structure_from_the_learned_potentials": {"cell_angstrom": [10.5, 10.5, 29.0], "elements": "O O Si O O O O O O Si Si O Si Si Si O O O Si O O O Si O O O Si Si O O Si O O O Si O Si O O Si O O O O O Si O Si O Si Si O O Si Si Si O O O O O Si O O O O Si Si O O O O Hf O O Hf Hf O O Hf O O O Hf O O O O O O O O O Hf O O O Hf Hf O O Hf O Hf O O Hf O Hf O Hf O O O Hf O Hf Hf O O O O O Hf Hf O Hf Hf Hf Hf O O O O O O Hf O O O O Hf O O O O O O O O O Gd Zr O O O Zr O Zr Zr Gd Gd Gd O O O", "tags": "0111101110000010111110111110000101101110001000100110001101101110110101012112212111112221121122221122211112222121211112222211211211111122112222221111111111111111111111", "positions_angstrom": [[4.499, 5.243, 7.924], [6.955, 10.452, 18.188], [2.939, 3.298, 10.579], [10.421, 6.777, 13.537], [3.583, 8.567, 12.14], [5.368, 9.921, 7.753], [6.946, 3.036, 10.433], [9.275, 0.028, 10.126], [10.328, 6.229, 10.602], [0.792, 3.009, 8.574], [7.914, 2.068, 6.3], [8.447, 5.785, 8.433], [2.76, 0.124, 5.559], [0.438, 2.083, 5.789], [8.848, 6.332, 9.916], [2.792, 8.955, 5.146], [2.145, 3.158, 11.977], [8.501, 7.935, 9.937], [0.318, 7.023, 11.962], [5.704, 5.278, 10.27], [10.439, 8.584, 11.616], [0.823, 3.657, 5.405], [4.278, 8.494, 10.643], [6.042, 0.792, 9.745], [8.029, 9.306, 12.174], [8.926, 1.906, 11.931], [1.709, 1.654, 12.503], [3.788, 9.513, 7.947], [1.086, 4.467, 7.855], [6.609, 2.054, 5.295], [2.963, 7.455, 5.977], [4.03, 7.143, 9.828], [4.731, 3.863, 5.669], [4.389, 2.619, 10.711], [4.348, 5.614, 9.502], [4.02, 1.155, 5.141], [3.811, 2.463, 15.82], [8.088, 5.444, 11.01], [5.847, 8.514, 11.108], [8.201, 5.135, 6.976], [9.337, 1.757, 5.546], [6.716, 5.608, 6.407], [0.813, 1.034, 11.298], [8.079, 3.522, 7.004], [2.84, 0.066, 7.179], [6.01, 0.874, 8.169], [3.115, 4.828, 10.148], [5.057, 2.26, 5.827], [9.622, 5.495, 6.206], [9.865, 1.473, 10.718], [5.829, 1.937, 10.838], [3.342, 8.028, 7.454], [1.396, 0.926, 5.099], [5.08, 5.308, 6.394], [3.1, 7.166, 12.856], [6.822, 4.494, 11.116], [7.493, 1.018, 7.49], [9.418, 7.551, 16.297], [5.961, 9.325, 13.713], [1.676, 6.366, 5.994], [2.139, 2.617, 9.365], [6.638, 8.407, 12.528], [10.046, 2.665, 9.579], [4.261, 6.503, 5.596], [3.673, 9.585, 9.6], [6.899, 7.055, 13.352], [0.707, 5.04, 6.343], [9.094, 9.119, 10.883], [0.707, 1.94, 7.371], [3.082, 0.794, 12.577], [5.08, 1.998, 7.44], [5.977, 1.202, 12.258], [8.977, 4.87, 22.362], [5.451, 10.37, 20.247], [1.757, 8.572, 16.362], [3.726, 2.283, 23.467], [7.226, 2.284, 23.469], [7.01, 7.788, 17.948], [5.475, 6.232, 23.842], [1.981, 9.46, 18.116], [3.388, 7.872, 18.456], [5.646, 2.386, 19.897], [5.282, 6.128, 15.568], [7.146, 1.157, 16.401], [0.222, 9.006, 22.086], [8.978, 3.428, 23.891], [3.725, 9.006, 22.083], [8.94, 2.395, 19.96], [6.534, 4.183, 12.674], [3.73, 6.284, 21.884], [0.814, 2.932, 19.273], [6.165, 1.34, 14.721], [7.22, 9.004, 22.084], [8.97, 10.118, 22.369], [7.224, 6.286, 21.884], [8.971, 0.984, 23.842], [0.667, 8.3, 19.008], [1.759, 4.183, 17.978], [5.473, 10.122, 22.372], [7.23, 3.755, 22.076], [1.975, 3.425, 23.885], [0.129, 1.176, 19.785], [7.231, 4.993, 18.265], [5.489, 3.77, 18.435], [2.0, 5.512, 20.049], [0.226, 6.286, 21.882], [5.478, 4.872, 22.36], [5.474, 0.987, 23.848], [0.222, 7.529, 23.472], [5.467, 7.632, 19.954], [3.724, 7.53, 23.472], [4.212, 6.022, 12.671], [8.97, 8.674, 23.896], [5.44, 5.075, 20.196], [0.056, 6.592, 19.846], [3.789, 0.019, 18.234], [7.197, 6.486, 19.657], [0.224, 2.282, 23.466], [1.973, 6.23, 23.838], [3.728, 3.754, 22.074], [1.974, 0.983, 23.839], [0.222, 1.035, 21.882], [8.818, 7.635, 19.767], [7.292, 1.191, 19.768], [7.22, 7.53, 23.473], [8.975, 10.374, 20.126], [3.624, 6.99, 16.408], [1.973, 10.117, 22.367], [5.386, 9.052, 18.475], [3.858, 6.329, 19.754], [2.789, 7.32, 14.438], [7.832, 9.795, 15.928], [3.439, 3.093, 18.978], [1.98, 0.18, 20.132], [3.731, 1.035, 21.885], [1.973, 8.673, 23.895], [3.845, 1.301, 19.79], [3.588, 0.938, 15.328], [7.221, 1.036, 21.885], [0.226, 3.755, 22.072], [5.471, 8.676, 23.901], [1.977, 4.869, 22.36], [8.974, 6.232, 23.84], [5.476, 3.43, 23.887], [8.756, 1.678, 15.389], [1.88, 6.711, 11.944], [0.027, 5.434, 18.301], [1.849, 5.8, 16.443], [0.33, 0.287, 17.847], [4.941, 8.578, 16.505], [4.042, 5.382, 17.918], [0.411, 1.72, 15.898], [4.632, 0.403, 13.693], [0.916, 1.686, 13.881], [5.108, 2.559, 16.84], [10.335, 3.436, 17.0], [0.601, 7.092, 15.444], [7.436, 2.499, 17.989], [5.248, 4.99, 13.909], [9.07, 3.876, 18.53], [8.961, 8.992, 18.001], [6.909, 7.868, 15.557], [7.938, 0.857, 13.413], [8.939, 5.143, 20.27], [2.384, 2.871, 16.518], [4.142, 3.49, 14.598]]}, "structure_after_r2SCAN": {"cell_angstrom": [10.5, 10.5, 29.0], "elements": "O O Si O O O O O O Si Si O Si Si Si O O O Si O O O Si O O O Si Si O O Si O O O Si O Si O O Si O O O O O Si O Si O Si Si O O Si Si Si O O O O O Si O O O O Si Si O O O O Hf O O Hf Hf O O Hf O O O Hf O O O O O O O O O Hf O O O Hf Hf O O Hf O Hf O O Hf O Hf O Hf O O O Hf O Hf Hf O O O O O Hf Hf O Hf Hf Hf Hf O O O O O O Hf O O O O Hf O O O O O O O O O Gd Zr O O O Zr O Zr Zr Gd Gd Gd O O O", "tags": "0111101110000010111110111110000101101110001000100110001101101110110101012112212111112221121122221122211112222121211112222211211211111122112222221111111111111111111111", "positions_angstrom": [[4.499, 5.243, 7.924], [6.751, 11.157, 18.117], [2.88, 3.371, 10.588], [10.304, 7.075, 13.577], [3.419, 8.784, 12.049], [5.368, 9.921, 7.753], [6.871, 3.116, 10.492], [9.178, 0.106, 10.071], [10.258, 6.318, 10.652], [0.792, 3.009, 8.574], [7.914, 2.068, 6.3], [8.447, 5.785, 8.433], [2.76, 0.124, 5.559], [0.438, 2.083, 5.789], [8.797, 6.389, 9.91], [2.792, 8.955, 5.146], [2.042, 3.24, 11.966], [8.421, 7.994, 9.932], [0.226, 7.171, 11.98], [5.637, 5.352, 10.296], [10.376, 8.713, 11.556], [0.823, 3.657, 5.405], [4.204, 8.59, 10.624], [6.019, 0.859, 9.752], [7.971, 9.433, 12.164], [8.846, 1.979, 11.885], [1.564, 1.75, 12.496], [3.788, 9.513, 7.947], [1.086, 4.467, 7.855], [6.609, 2.054, 5.295], [2.963, 7.455, 5.977], [4.004, 7.219, 9.824], [4.731, 3.863, 5.669], [4.318, 2.681, 10.736], [4.301, 5.679, 9.488], [4.02, 1.155, 5.141], [3.685, 3.105, 15.754], [8.023, 5.522, 11.01], [5.753, 8.636, 11.15], [8.201, 5.135, 6.976], [9.337, 1.757, 5.546], [6.716, 5.608, 6.407], [0.727, 1.084, 11.279], [8.079, 3.522, 7.004], [2.84, 0.066, 7.179], [6.01, 0.874, 8.169], [3.063, 4.9, 10.148], [5.057, 2.26, 5.827], [9.622, 5.495, 6.206], [9.784, 1.531, 10.68], [5.756, 2.001, 10.843], [3.342, 8.028, 7.454], [1.396, 0.926, 5.099], [5.08, 5.308, 6.394], [2.984, 7.446, 12.862], [6.752, 4.583, 11.148], [7.493, 1.018, 7.49], [9.238, 8.161, 16.245], [5.933, 9.591, 13.735], [1.676, 6.366, 5.994], [2.125, 2.635, 9.381], [6.562, 8.623, 12.545], [10.013, 2.711, 9.548], [4.261, 6.503, 5.596], [3.624, 9.666, 9.571], [6.808, 7.275, 13.408], [0.707, 5.04, 6.343], [9.006, 9.212, 10.849], [0.707, 1.94, 7.371], [2.939, 0.904, 12.686], [5.08, 1.998, 7.44], [5.861, 1.29, 12.281], [8.787, 5.646, 22.274], [5.261, 11.1, 20.17], [1.55, 9.237, 16.261], [3.536, 3.059, 23.38], [7.036, 3.06, 23.382], [6.833, 8.497, 17.927], [5.285, 7.008, 23.755], [1.815, 10.113, 17.994], [3.216, 8.566, 18.381], [5.456, 3.095, 19.812], [5.196, 6.718, 15.601], [6.974, 1.835, 16.359], [0.032, 9.782, 21.998], [8.788, 4.204, 23.804], [3.535, 9.782, 21.995], [8.765, 3.101, 19.895], [6.462, 4.377, 12.723], [3.54, 7.06, 21.796], [0.608, 3.636, 19.196], [5.982, 1.773, 14.699], [7.03, 9.78, 21.997], [8.78, 10.894, 22.281], [7.034, 7.062, 21.796], [8.781, 1.76, 23.754], [0.515, 8.982, 18.925], [1.582, 4.839, 17.89], [5.283, 10.898, 22.284], [7.04, 4.532, 21.988], [1.785, 4.201, 23.798], [-0.047, 1.883, 19.714], [7.048, 5.703, 18.205], [5.315, 4.477, 18.368], [1.822, 6.24, 20.005], [0.036, 7.062, 21.795], [5.288, 5.648, 22.273], [5.284, 1.763, 23.761], [0.032, 8.305, 23.384], [5.278, 8.346, 19.879], [3.534, 8.306, 23.384], [4.185, 6.393, 12.704], [8.78, 9.45, 23.809], [5.261, 5.798, 20.136], [-0.114, 7.291, 19.758], [3.594, 0.699, 18.167], [7.021, 7.205, 19.59], [0.034, 3.058, 23.378], [1.783, 7.006, 23.751], [3.538, 4.53, 21.986], [1.784, 1.759, 23.751], [0.032, 1.811, 21.795], [8.655, 8.332, 19.7], [7.106, 1.923, 19.684], [7.03, 8.306, 23.385], [8.792, 11.109, 20.057], [3.547, 7.578, 16.341], [1.783, 10.893, 22.279], [5.192, 9.751, 18.405], [3.679, 7.044, 19.681], [2.685, 7.779, 14.424], [7.728, 10.458, 15.874], [3.249, 3.787, 18.897], [1.799, 0.911, 20.076], [3.542, 1.811, 21.797], [1.784, 9.449, 23.807], [3.66, 1.999, 19.703], [3.435, 1.581, 15.278], [7.031, 1.812, 21.798], [0.036, 4.531, 21.984], [5.281, 9.453, 23.813], [1.788, 5.645, 22.273], [8.784, 7.008, 23.753], [5.286, 4.206, 23.799], [8.562, 2.357, 15.349], [1.781, 6.82, 12.033], [-0.143, 6.127, 18.227], [1.732, 6.465, 16.488], [0.175, 0.976, 17.79], [4.779, 9.23, 16.434], [3.923, 6.074, 17.887], [0.243, 2.347, 15.825], [4.512, 0.678, 13.794], [0.682, 1.821, 13.828], [4.964, 3.186, 16.821], [10.18, 4.136, 16.921], [0.449, 7.654, 15.436], [7.276, 3.196, 17.928], [5.379, 5.531, 13.907], [8.912, 4.574, 18.458], [8.824, 9.723, 17.948], [6.854, 8.389, 15.602], [7.848, 1.092, 13.494], [8.76, 5.867, 20.196], [2.243, 3.558, 16.424], [4.105, 4.159, 14.605]]}, "run_times": ["melt and quench of 2 cells with the learned potential PET-MAD, 64 runs (166 atoms): 2,068 to 4,930 s each on 4 vCPUs (AMD EPYC, Intel Xeon).", "r²SCAN relaxation in VASP, 128 runs (166 atoms): 1,004 to 11,550 s each on 16 vCPUs (AMD EPYC, Intel Xeon).", "HSE06 single point in VASP, 4 runs (166 atoms): 1,607 to 2,056 s each on 16 vCPUs (AMD EPYC, Intel Xeon)."]}